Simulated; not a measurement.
{"formula": "Sb2S3", "space_group": "P-1", "property": "phonon spectrum", "method": {"name": "harmonic phonons by finite displacements in r²SCAN+rVV10", "program": "The DFT code for the forces and phonopy 4.13 for the interpolation, with our own scripts for the force constants and sums", "known_error": "In our tests of r²SCAN on insulators without moments, the highest optical frequency at Γ, without any longitudinal shift, was typically 1.3% from the measured one (91 crystals) and the entropy at 298 K 1.2% (62), with nine in ten within about 6 and 4%, but one soft polar mode was 30% too low."}, "notes": ["The force constants are from frozen waves at 8 distinct wavevectors, on a superlattice that is at least 12 Å across.", "The LO–TO splitting is from Born charges and ε∞ found by perturbation theory with r²SCAN.", "The optical frequencies at Γ are without the shift of the longitudinal modes.", "The sums over the modes are given whether or not the crystal survives to each temperature, and leave out anharmonicity and thermal expansion.", "An instability between the calculated wavevectors could be missed, as could a weak one to a uniform strain.", "The Debye temperature is that of a Debye spectrum with the same mean frequency, and can lie far from the usual one, which rests on the sound waves.", "Wavevectors q are in the reciprocal axes of the conventional cell.", "The values leave out spin–orbit coupling.", "The remaining notes are on the crystal's structure and ground state.", "The gap in r²SCAN+rVV10 is typically 20 to 30% too narrow, by our tests."], "caution": "Some of these results are doubtful; see the notes after them.", "structure": {"cell": {"a": 6.211, "b": 8.804, "c": 10.501, "alpha": 100.19, "beta": 97.85, "gamma": 89.09}, "sites": [["Sb", "2i", 0.0624, 0.1378, 0.1507], ["Sb", "2i", 0.1632, 0.8184, 0.3454], ["Sb", "2i", 0.42, 0.6965, 0.6632], ["Sb", "2i", 0.3882, 0.3664, 0.8343], ["S", "2i", 0.0593, 0.0904, 0.3766], ["S", "2i", 0.0383, 0.27, 0.8752], ["S", "2i", 0.2321, 0.394, 0.2366], ["S", "2i", 0.2777, 0.4308, 0.6141], ["S", "2i", 0.3106, 0.7678, 0.8841], ["S", "2i", 0.4879, 0.892, 0.2608]], "relaxed_in": "r²SCAN+rVV10", "starting_structure": "a guess, made by putting other elements into another crystal's structure, and relaxing or resizing it with learned potentials"}, "values": {"has_imaginary_modes": false, "highest_frequency_cm-1": 352, "optical_frequencies_at_gamma_cm-1": [23, 33, 42, 44, 48, 51, 52, 56, 57, 70, 73, 80, 84, 89, 94, 98, 101, 102, 107, 110, 110, 121, 122, 126, 127, 128, 135, 139, 141, 142, 142, 157, 157, 272, 273, 274, 278, 285, 286, 287, 290, 294, 294, 297, 305, 307, 320, 321, 324, 327, 331, 332, 337, 339, 345, 347, 350], "highest_longitudinal_frequency_at_gamma_cm-1": 351, "frequencies_at_zone_boundary_cm-1": {"q = (0, 0, 1/2)": [14, 14, 24, 24, 36, 39, 41, 43, 50, 52, 53, 59, 69, 75, 82, 82, 92, 95, 97, 102, 104, 105, 109, 111, 121, 123, 123, 125, 129, 135, 140, 140, 142, 143, 156, 158, 272, 273, 274, 276, 283, 286, 290, 294, 295, 297, 298, 304, 319, 322, 324, 324, 329, 330, 332, 338, 342, 345, 346, 352], "q = (1/2, 1/2, 0)": [18, 30, 35, 38, 44, 44, 46, 46, 50, 52, 55, 59, 86, 86, 89, 89, 91, 93, 93, 96, 103, 103, 109, 109, 112, 117, 118, 121, 127, 128, 129, 131, 150, 150, 155, 155, 273, 274, 278, 282, 286, 289, 292, 293, 298, 302, 310, 310, 319, 321, 321, 324, 329, 331, 335, 338, 339, 341, 346, 346], "q = (0, 1/2, 0)": [23, 28, 30, 32, 38, 41, 42, 45, 45, 48, 52, 53, 76, 78, 84, 87, 93, 94, 95, 97, 99, 100, 104, 108, 121, 123, 125, 128, 132, 133, 138, 139, 148, 151, 155, 155, 279, 280, 282, 282, 286, 287, 290, 292, 295, 300, 308, 310, 315, 317, 325, 326, 326, 327, 336, 336, 341, 342, 349, 349], "q = (1/2, 1/2, 1/2)": [24, 28, 35, 36, 38, 42, 46, 48, 52, 53, 55, 57, 86, 87, 90, 91, 92, 93, 93, 94, 102, 104, 107, 110, 114, 117, 119, 120, 126, 127, 128, 132, 149, 151, 154, 155, 272, 273, 279, 283, 284, 291, 292, 295, 300, 304, 307, 310, 319, 321, 322, 324, 329, 331, 334, 338, 338, 343, 344, 346], "q = (1/2, 0, 0)": [27, 31, 32, 40, 40, 44, 46, 50, 52, 53, 55, 56, 74, 77, 82, 83, 92, 96, 99, 100, 104, 106, 109, 110, 119, 120, 122, 123, 124, 124, 133, 138, 142, 145, 157, 158, 272, 273, 279, 280, 289, 290, 292, 296, 298, 299, 307, 307, 319, 322, 322, 328, 328, 328, 335, 336, 341, 342, 347, 349], "q = (1/2, 0, 1/2)": [28, 29, 32, 33, 42, 43, 48, 49, 52, 54, 56, 58, 74, 79, 81, 82, 90, 94, 99, 104, 104, 108, 108, 111, 118, 121, 122, 122, 123, 123, 134, 136, 142, 144, 156, 159, 273, 273, 276, 283, 289, 291, 294, 294, 299, 301, 306, 307, 320, 322, 325, 326, 328, 329, 330, 336, 341, 344, 345, 349], "q = (0, 1/2, 1/2)": [28, 33, 35, 36, 36, 37, 39, 42, 46, 47, 52, 52, 77, 78, 82, 86, 93, 94, 96, 96, 101, 103, 103, 104, 122, 123, 124, 126, 132, 135, 138, 138, 149, 149, 155, 156, 278, 279, 280, 283, 284, 287, 291, 293, 301, 301, 309, 310, 317, 319, 322, 324, 326, 328, 331, 332, 345, 345, 348, 350]}, "dispersion_cm-1": {"(ζ, 0, 0)": {"ζ = 0": [0, 0, 0, 23, 33, 42, 44, 48, 51, 52, 56, 57, 71, 73, 80, 84, 92, 95, 98, 101, 102, 107, 110, 110, 121, 122, 126, 127, 130, 135, 139, 141, 142, 142, 157, 161, 273, 275, 278, 283, 285, 286, 289, 293, 294, 297, 305, 307, 317, 320, 325, 326, 329, 331, 336, 337, 340, 345, 347, 351], "ζ = 1/4*": [15, 21, 31, 37, 38, 42, 44, 48, 50, 53, 54, 56, 71, 73, 83, 85, 91, 92, 97, 100, 102, 104, 111, 113, 118, 121, 122, 126, 128, 132, 138, 139, 142, 144, 156, 159, 272, 275, 279, 280, 287, 289, 290, 294, 296, 300, 305, 308, 314, 319, 325, 326, 328, 331, 334, 338, 339, 344, 347, 350], "ζ = 1/2": [27, 31, 32, 40, 40, 44, 46, 50, 52, 53, 55, 56, 74, 77, 82, 83, 92, 96, 99, 100, 104, 106, 109, 110, 119, 120, 122, 123, 124, 124, 133, 138, 142, 145, 157, 158, 272, 273, 279, 280, 289, 290, 292, 296, 298, 299, 307, 307, 319, 322, 322, 328, 328, 328, 335, 336, 341, 342, 347, 349]}, "(0, ζ, 0)": {"ζ = 0": [0, 0, 0, 23, 33, 42, 44, 48, 51, 52, 56, 57, 70, 73, 80, 84, 89, 95, 98, 102, 102, 107, 110, 110, 122, 122, 126, 127, 129, 135, 140, 141, 142, 142, 157, 157, 273, 275, 278, 285, 286, 287, 290, 293, 294, 296, 298, 307, 320, 321, 325, 326, 331, 331, 334, 337, 339, 345, 347, 350], "ζ = 1/4*": [12, 16, 23, 28, 37, 39, 42, 46, 50, 50, 53, 57, 72, 78, 83, 84, 89, 95, 96, 100, 102, 104, 106, 109, 121, 123, 126, 127, 130, 135, 137, 139, 145, 148, 156, 157, 275, 277, 281, 284, 285, 288, 289, 293, 295, 299, 300, 308, 319, 321, 323, 326, 328, 329, 335, 337, 340, 343, 348, 350], "ζ = 1/2": [23, 28, 30, 32, 38, 41, 42, 45, 45, 48, 52, 53, 76, 78, 84, 87, 93, 94, 95, 97, 99, 100, 104, 108, 121, 123, 125, 128, 132, 133, 138, 139, 148, 151, 155, 155, 279, 280, 282, 282, 286, 287, 290, 292, 295, 300, 308, 310, 315, 317, 325, 326, 326, 327, 336, 336, 341, 342, 349, 349]}, "(0, 0, ζ)": {"ζ = 0": [0, 0, 0, 23, 33, 42, 44, 48, 51, 52, 56, 57, 71, 73, 80, 84, 90, 95, 98, 102, 102, 107, 110, 110, 121, 122, 126, 127, 128, 135, 139, 141, 142, 143, 157, 157, 272, 273, 275, 278, 285, 286, 288, 291, 294, 295, 298, 307, 320, 321, 323, 325, 328, 331, 332, 337, 345, 345, 347, 350], "ζ = 1/4*": [8, 11, 19, 24, 30, 41, 43, 49, 50, 51, 54, 59, 70, 74, 81, 83, 90, 95, 97, 102, 103, 107, 109, 110, 120, 123, 125, 126, 129, 135, 139, 141, 141, 143, 156, 158, 272, 274, 274, 277, 284, 286, 289, 292, 295, 295, 297, 306, 319, 321, 323, 324, 328, 331, 332, 338, 343, 345, 346, 351], "ζ = 1/2": [14, 14, 24, 24, 36, 39, 41, 43, 50, 52, 53, 59, 69, 75, 82, 82, 92, 95, 97, 102, 104, 105, 109, 111, 121, 123, 123, 125, 129, 135, 140, 140, 142, 143, 156, 158, 272, 273, 274, 276, 283, 286, 290, 294, 295, 297, 298, 304, 319, 322, 324, 324, 329, 330, 332, 338, 342, 345, 346, 352]}}, "density_of_states": {"bin_width_cm-1": 20, "percent_of_modes": [1, 8, 11, 3, 10, 9, 11, 7, 0, 0, 0, 0, 0, 5, 11, 7, 11, 6]}, "mean_frequency_cm-1": 179, "mean_frequency_by_element_cm-1": {"Sb": 117, "S": 220}, "debye_temperature_of_the_mean_frequency_K": 343, "widest_gap_cm-1": 110, "branch_groups": [{"branches": 12, "range_cm-1": [0, 60], "kinetic_energy_percent": {"Sb": 73, "S": 27}}, {"branches": 24, "range_cm-1": [68, 161], "kinetic_energy_percent": {"S": 52, "Sb": 48}}, {"branches": 24, "range_cm-1": [271, 352], "kinetic_energy_percent": {"S": 84, "Sb": 16}}], "zero_point_energy_meV_per_atom": 33.2, "vibrational_free_energy_meV_per_atom": {"50 K": 32, "100 K": 26, "200 K": 4, "298 K": -29, "600 K": -172, "1000 K": -420}, "vibrational_entropy_J_per_K_mol_atoms": {"50 K": 6.6, "100 K": 14.9, "200 K": 27.6, "298 K": 36.4, "600 K": 53.1, "1000 K": 65.7}, "isochoric_heat_capacity_J_per_K_mol_atoms": {"50 K": 9.0, "100 K": 15.2, "200 K": 21.0, "298 K": 23.0, "600 K": 24.4, "1000 K": 24.8}, "isochoric_specific_heat_at_298_K_J_per_g_K": 0.338, "mean_on_site_force_constant_N_per_m": {"Sb": 159, "S": 113}, "rms_displacement_along_one_axis_at_298_K_Å": null, "rms_displacement_along_one_axis_at_0_K_Å": null, "rms_displacement_by_axis_at_298_K_Å": null}, "measured": ["Measured on Sb2S3 (orthorhombic, Pnma): Debye temperature 310 K.", "Measured on Sb2S3 (phase not stated): Debye temperature 310 K (80 K).", "Measured on Sb2S3 (Pnma): heat capacity 120.1 J/(mol K) (298 K).", "Measured on Sb2S3 (Pnma): heat capacity 28.62 cal/(mol K), or 23.95 J/(K·mol of atoms) (298 K).", "Measured on Sb2S3 (Pnma): heat capacity 119.8 J/(mol K), or 23.96 J/(K·mol of atoms).", "Measured on Sb2S3 (D5_8 type, Pnma): standard entropy 182.1 J/(mol K) (298 K).", "Measured on Sb2S3 (stibnite, Pnma): standard entropy 182 J/(mol K) (298 K).", "Measured on Sb2S3 (phase not stated): standard entropy 182 J/(mol K) (298 K, black form)."], "ground_state": {"method": "r²SCAN+rVV10", "program": "dft", "energy_above_hull_meV_per_atom": 39, "magnetic_order": "none"}, "notes_on_the_results": {"notes": ["No mode is imaginary at the wavevectors that were calculated. Between them the interpolation dips to 7i cm⁻¹ in a few modes, which is probably its own error.", "The zone's boundary is listed only where a wave doubles the cell. The softest mode there has 74% of its kinetic energy on Sb and 26% on S.", "The displacements are unsettled and may be far off, and the sums at 50 to 200 K are less sure than the rest, since they rest on the longest waves, which the interpolation makes too soft.", "The dispersion's lines are in the reciprocal axes of the conventional cell, and run from Γ up to the wave that doubles the primitive cell. A point with * is interpolated, which is least sure for the lowest branches, and can make a real mode imaginary. At ζ = 0 the longitudinal modes have their shift for that direction. Here the interpolation may well make the lowest modes too soft.", "The remaining notes are on the crystal's structure and ground state.", "The crystal lies 39 meV per atom above another structure of this formula, one from the Materials Project in space group Pnma, whose strongest bonds, judged by their lengths, form chains."]}, "run_times": {"this_property": ["r²SCAN+rVV10 single point, 271 runs: from 16 s (20 atoms, 64 k-points) to 55 s (40 atoms, 32 k-points) on 16 vCPUs (AMD EPYC), summing to 2.6 h.", "r²SCAN DFPT permittivity and Born charges with their ground state (20 atoms, 36 k-points, further k-points of its own for the field's response): 57 s on 16 vCPUs (AMD EPYC).", "phonopy, phonon spectrum and thermal properties from given force constants (20 atoms): 6 s on 4 vCPUs (AMD EPYC).", "phonopy, phonon density of states from given force constants (20 atoms): 2 s on 4 vCPUs (AMD EPYC).", "phonopy, phonon dispersion from given force constants (20 atoms): 1 s on 4 vCPUs (AMD EPYC).", "Together these used 42 vCPU-hours."]}}